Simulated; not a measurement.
{"step": "NH3* + I* → NH2* + HI*", "face": "Ti₅Si₃(0001)", "about": "Part of a network of reactions for the thermal atomic layer deposition of Ti5Si3 on itself. The slab was cut from the crystal at rev-vdW-DF2's lattice (a = 7.444, c = 5.105 Å), and is 7.7 Å thick, with its lowest 53% of atoms held and Si and Ti outermost. In rev-vdW-DF2 it had the lowest surface energy of 13 endings of 3 low-index faces that aren't polar, each in its smallest cell, at chemical potentials midway between those of the film's equilibria with its two neighbouring solids. It's a magnet in rev-vdW-DF2, with up to 0.3 μB on an atom, and the learned potentials that proposed its structures take no spin. In rev-vdW-DF2's tests of this slab with Cl, CO and an adatom, a finer k-mesh than the energies' moved an energy of adsorption by up to 0.005 eV (0.2%), and more held layers by 0.08 eV (3.8%), where the percentages are of those energies' mean size. The moments lie in the slab's held underside, and the calculated crystal has none. They vary by a few μB a cell with the method and the k-mesh, at little cost in energy. r²SCAN+rVV10 would make the clean slab a stronger magnet, and 10 meV an atom lower than without spin, but that state isn't used.", "method": "Plane-wave PAW DFT in our DFT code. rev-vdW-DF2 made the structures and vibrations, from starts that learned potentials proposed, and r²SCAN+rVV10, optB88-vdW and RPBE are single points on those structures. optB88-vdW is close kin to rev-vdW-DF2, so their agreement shows little, and RPBE has no dispersion, so it binds large fragments too weakly. A star marks what is adsorbed. Each fragment is alone in its cell on a clean face, where a film that grows is crowded and rough. Energies are electronic, with no zero-point energy unless they say so. The slab is Ti54Si36, with its lowest 48 atoms held, in a cell of 1.44 nm² by 25 Å, with a dipole correction. Its k-mesh is 2×2 shifted for structures and 3×3 shifted for energies, which are extrapolated from a Gaussian smearing of 0.2 eV. Each energy had a search for lower electronic states. rev-vdW-DF2's also tested for a magnet, and the other methods have spin only where it found one. Wavenumbers are with the slab held still, so by the reduced mass the stretch of a bond to one of its atoms is too low, by up to about half where that atom is much the lighter. Reactants and products are each at their lowest found, and apart, from runs that aren't among those timed here. Atoms count as bonded within 1.22 times the sum of their covalent radii plus 0.1 Å, and hollows of different stacking aren't told apart.", "search": "The learned potential PET-MAD began 18 scans and 40 guesses with the bonds half made, and refined the lowest, which it also tried at 24 other places. Another learned potential climbed from 32 copies of the lowest tops. DFT tried 3 of the lowest paths, and a lower one may exist. Moves between sites and conformers are taken to be faster than the step. One calculator jumped between all these structures, which is the likely cause of any warning on its trajectory's energy.", "known_errors": ["Against 15 barriers of small molecules on Ru, Rh, Ir and NiAl, derived from measurements (three are those of functionals that match molecular beams, one of them RPBE), the mean absolute error was 0.41 eV (46% of the mean size) in rev-vdW-DF2, 0.50 (55%) in r²SCAN+rVV10, 0.35 (39%) in optB88-vdW and 0.16 (18%) in RPBE. On average rev-vdW-DF2 put the 7 from the gas 0.56 eV (77%) too low, the 5 splittings on the surface 0.29 eV (31%) too low and the 3 recombinations 0.28 eV (22%) too high. In rev-vdW-DF2, 29 differences between them of over 0.2 eV (0.87 on average) were 58% off, and 86% had the right sign. So rev-vdW-DF2 missed our pass mark (0.2 eV and 25%, with differences under 50% off and 85% right in sign). RPBE met it. Trends between faces are barely tested. No measured case had a halogen, a precursor or a large ligand, or was on Mo or a silicide.", "A random 162 steps were searched again on PET-MAD alone, about three times as hard and from another seed. In rev-vdW-DF2 its top was over 0.1 eV lower (about 14% of a typical barrier) in 24, and that much higher in 11. Only 10 of the lower ones were converged saddles that lead to the products, and those were at most 0.5 eV lower.", "As a test of the program alone, VASP made r²SCAN+rVV10 single points on the same structures for 1099 steps of smaller fragments without spin. Its barriers differed from our DFT code's by a mean 0.004 eV (0.6% of their mean size), and by at most 0.03."], "outcome": "The top is a saddle that was converged on DFT's forces, with a negative curvature along its mode. DFT relaxations from its two sides gave the structures before and after it. Those could stop at 0.05 eV/Å, so either may be a shelf and no true minimum.", "top_above_the_reactants_eV": {"rev-vdW-DF2": 2.47, "r²SCAN+rVV10": 2.64, "optB88-vdW": 2.42, "RPBE": 2.44, "range": "0.22 eV, 9% of their mean size (0.22 eV without RPBE)"}, "reaction_energy_eV": {"rev-vdW-DF2": 1.78, "r²SCAN+rVV10": 1.95, "optB88-vdW": 1.81, "RPBE": 2.0, "range": "0.22 eV, 12% of their mean size (0.17 eV without RPBE)", "signs": "agree"}, "rates": {"about": "By transition-state theory, at kT/h over the highest in free energy of the top and the two sides, with no tunnelling, diffusion or count of equivalent paths. Where two fragments meet, a constant is per site, and is to be multiplied by both coverages. The adsorbate's atoms vibrate harmonically on a rigid slab, with imaginary modes and those under 50 cm⁻¹ raised to that, which understates the entropy of what is loosely bound.", "°C": [200, 300, 400], "forward": {"rev-vdW-DF2_zero_point_change_to_the_top_eV": -0.21, "rev-vdW-DF2_prefactor_over_the_top_at_300_°C_per_s": "2.1e+12", "log10_rate_constant_per_s": {"rev-vdW-DF2": [-11.8, -7.6, -4.6], "r²SCAN+rVV10": [-13.7, -9.1, -5.9], "optB88-vdW": [-11.3, -7.1, -4.2], "RPBE": [-11.5, -7.3, -4.4], "range": [2.4, 2.0, 1.7], "range_without_RPBE": [2.4, 2.0, 1.7]}}, "backward": {"rev-vdW-DF2_zero_point_change_to_the_top_eV": 0.03, "rev-vdW-DF2_prefactor_over_the_top_at_300_°C_per_s": "3.1e+12", "log10_rate_constant_per_s": {"rev-vdW-DF2": [4.9, 6.2, 7.1], "r²SCAN+rVV10": [4.8, 6.1, 7.1], "optB88-vdW": [5.7, 6.9, 7.7], "RPBE": [7.5, 8.4, 9.0], "range": [2.7, 2.3, 1.9], "range_without_RPBE": [0.9, 0.8, 0.6]}}}, "in_rev-vdW-DF2": {"apart": {"NH3*": "N to 1 Ti", "I*": "I to 3 Ti", "HI*": "I to 2 Ti", "NH2*": "N to 3 Ti"}, "along_the_path": {"before": {"eV_against_the_top_on_the_structures_mesh": -0.97, "parting_N1–H2_Å": 1.04, "forming_H2–I5_Å": 2.44, "bonded": "N to 2 Ti; I to 1 Ti"}, "top": {"eV_against_the_top_on_the_structures_mesh": 0.0, "parting_N1–H2_Å": 2.06, "forming_H2–I5_Å": 1.66, "bonded": "N to 3 Ti"}, "after": {"eV_against_the_top_on_the_structures_mesh": 0.0, "parting_N1–H2_Å": 2.29, "forming_H2–I5_Å": 1.65, "bonded": "N to 3 Ti"}}, "at_the_top": {"bonds_to_the_slab_Å": {"N1–Ti(s)": [2.17, 2.33, 2.33]}, "own_bonds_Å": {"N1–H3": 1.04, "N1–H4": 1.04, "H2–I5": 1.66}, "bader_charge_e": -0.71, "bader_charges_e": {"N1": -1.3, "H2": -0.05, "H3": 0.32, "H4": 0.32, "I5": -0.01}, "work_function_eV": {"clean": 4.54, "with_it": 4.38}, "d_band_centre_of_the_bonded_atoms_when_clean_eV": 0.95, "moment_of_the_cell_μB": {"clean": 2.07, "with_it": 3.48}, "largest_move_of_a_slab_atom_Å": 0.15, "wavenumbers_cm-1": "8 12 28 194 217 286 356 432 507 653 749 1492 1868 3156 3191", "structure_Å": "N1 0.00 0.00 1.23; H2 -1.45 0.79 2.45; H3 0.61 0.58 1.84; H4 -0.18 -0.82 1.84; I5 -2.58 1.35 3.54; Ti(s) 0.12 -1.81 -0.23; Ti(s) -1.51 0.86 -0.06; Ti(s) 1.63 0.80 -0.23"}}, "doubts": ["Some of these results are doubtful; see the notes after them."], "notes_on_the_results": {"doubts": ["NH3* has no spin in r²SCAN+rVV10, which would make the slab a stronger magnet. Its energy includes rev-vdW-DF2's change with spin less the clean slab's, of -0.01 eV.", "NH3* had the program's warning on its electronic state: unconfirmed state.", "I* has no spin in r²SCAN+rVV10, which would make the slab a stronger magnet. Its energy includes rev-vdW-DF2's change with spin less the clean slab's, of -0.03 eV.", "I* had the program's warning on its electronic state: unconfirmed state.", "HI* has no spin in r²SCAN+rVV10, which would make the slab a stronger magnet. Its energy includes rev-vdW-DF2's change with spin less the clean slab's, of -0.01 eV.", "HI* had the program's warning on its electronic state: unconfirmed state.", "NH2* has no spin in r²SCAN+rVV10, which would make the slab a stronger magnet. Its energy includes rev-vdW-DF2's change with spin less the clean slab's, of -0.04 eV.", "NH2* had the program's warning on its electronic state: unconfirmed state.", "On a rigid slab the saddle has no imaginary mode, so its lowest one is left out of the rates.", "The top has no spin in r²SCAN+rVV10, which would make the slab a stronger magnet. Its energy includes rev-vdW-DF2's change with spin less the clean slab's, of -0.03 eV.", "The top had the program's warning on its electronic state: changed order, unconfirmed state."]}, "run_times": ["a search for a fragment's poses with the learned potential PET-MAD (94 atoms): 164 s on 16 vCPUs (Intel Xeon).", "a search for a step's saddles with the learned potential PET-MAD (95 atoms): 2,894 s on 16 vCPUs (AMD EPYC).", "rev-vdW-DF2 search for a saddle and its ends in our DFT code, with the learned potential PET-MAD choosing the steps, 2 runs (95 atoms): 2,918 to 7,828 s each on 16 vCPUs (AMD EPYC).", "rev-vdW-DF2 relaxation of a slab in our DFT code (90 atoms): 360 s on 16 vCPUs (AMD EPYC).", "rev-vdW-DF2 single point on a slab in our DFT code, with a search for lower electronic states, 5 runs (90 to 95 atoms): 38 to 9,352 s each on 16 vCPUs (AMD EPYC, Intel Xeon).", "r²SCAN+rVV10 single point on a slab in our DFT code, with a search for lower electronic states, 2 runs (90 to 95 atoms): 185 to 334 s each on 16 vCPUs (AMD EPYC, Intel Xeon).", "optB88-vdW single point on a slab in our DFT code, with a search for lower electronic states, 2 runs (90 to 95 atoms): 849 to 889 s each on 16 vCPUs (AMD EPYC, Intel Xeon).", "RPBE single point on a slab in our DFT code, with a search for lower electronic states, 2 runs (90 to 95 atoms): 1,175 to 1,910 s each on 16 vCPUs (AMD EPYC, Intel Xeon).", "searches for saddles and their ends with a learned potential, and not DFT (95 atoms): 11 s on one shared H100.", "rev-vdW-DF2 force constants of an adsorbate by finite differences in our DFT code (95 atoms): 1,421 s on 16 vCPUs (AMD EPYC)."]}